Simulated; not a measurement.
{"formula": "Fe3Se4", "space_group": "P-1", "property": "plasma frequency and Fermi velocity", "method": {"name": "r²SCAN", "program": "The DFT code and BoltzTraP2 26.3.1", "known_error": "In our tests on 28 metals, its plasma frequencies missed the measured ones by 13% in the median and were mostly too high, most of all in the magnets Fe and FeSn, at 1.7 and 2.6 times the measured."}, "notes": ["BoltzTraP2 interpolated the bands from 1010 irreducible k-points. The sums over the Fermi surface are at 300 K, without spin–orbit coupling. The plasma frequency is Drude's, unscreened. All electrons are taken to have one mean free path λ, which isn't calculated. Correlations that make electrons heavier are left out.", "These are the figures of the magnetic order that is given, and can change much with that order.", "The remaining notes are on the crystal's structure and ground state.", "Without a U, r²SCAN can turn an insulating sulfide or selenide with moments into a metal, as r²SCAN did GaV₄S₈ in our tests, though most such metals had no gap in HSE06 either.", "r²SCAN can give a metal moments that are too large, or that the real one lacks, and can choose the wrong order."], "caution": "The crystal's structure or ground state is in some doubt; see the notes after the results.", "structure": {"cell": {"a": 6.545, "b": 6.56, "c": 6.767, "alpha": 95.36, "beta": 90.29, "gamma": 93.77}, "sites": [["Fe", "2i", 0.0425, 0.2262, 0.4057], ["Fe", "2i", 0.1043, 0.4475, 0.8162], ["Fe", "2i", 0.276, 0.5875, 0.4502], ["Se", "2i", 0.127, 0.8575, 0.2801], ["Se", "2i", 0.2301, 0.374, 0.1289], ["Se", "2i", 0.2721, 0.7761, 0.7792], ["Se", "2i", 0.3584, 0.2754, 0.6127]], "relaxed_in": "r²SCAN", "starting_structure": "a calculated one from the Open Quantum Materials Database"}, "values": {"plasma_frequency_eV": 1.36, "rms_fermi_velocity_1e5_m_per_s": 2.26, "resistivity_times_mean_free_path_1e-16_ohm_m2": 68.1, "lowest_plasma_frequency_eV": 0.86, "highest_plasma_frequency_eV": 1.87, "resistivity_times_mean_free_path_along_best_axis_1e-16_ohm_m2": 45.1, "resistivity_times_mean_free_path_along_worst_axis_1e-16_ohm_m2": 123, "spin_polarisation_of_current_percent": 25}, "ground_state": {"method": "r²SCAN", "program": "dft", "energy_above_hull_meV_per_atom": 108, "magnetic_order": "ferrimagnetic"}, "notes_on_the_results": {"notes": ["The plasma frequency is 1.87 eV at 7° from c, 1.13 at 21° from a and 0.86 at 19° from the normal to the ac plane, with a root mean square of 1.36.", "The resistivity times λ is 45.1 × 10⁻¹⁶ Ω m² at 7° from c, 73.0 at 19° from a and 123 at 18° from the normal to the ac plane, with a harmonic mean of 68.1.", "The mean plasma frequency is 1.07 eV for the majority spin and 0.83 eV for the minority spin, which add in squares. In these sums the two spins have 0.09 and 0.19 states per eV and atom, with root-mean-square velocities of 3.15 and 1.67 × 10⁵ m/s. With one relaxation time, the current's spin polarisation is 25%, in favour of the majority spin.", "The remaining notes are on the crystal's structure and ground state.", "The crystal's relaxation began in space group R-3 with 14 atoms in the primitive cell, and didn't keep that symmetry.", "Another structure of this formula, one built by analogy with a form of Co₃Se₄, in space group Fd-3m, lies 51 meV per atom below the crystal.", "Another structure of this formula, a measured one (COD 1527086) in space group C2/m, lies 12 meV per atom below the crystal.", "Against the structure on which the magnetic orders were first compared, the lowest one's relaxation strains the crystal by up to 6.1% and shifts atoms by up to 0.27 Å."]}, "run_times": {"this_property": ["r²SCAN single point with band energies, 7 runs (14 atoms, 336 k-points, spin-polarised): from 82 s (bands at 320 k-points) to 2.3 min (bands at 362 k-points) on 16 vCPUs (Intel Xeon), summing to 13 min.", "BoltzTraP2, band interpolation and Boltzmann transport, 3 runs (14 atoms, 13 bands): from 4 s (141 irreducible k-points) to 8 s (1,010 irreducible k-points) on 4 vCPUs (AMD EPYC), summing to 17 s.", "Together these used 3.5 vCPU-hours."]}}